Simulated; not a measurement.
{"formula": "Ca3Pt6Al2", "space_group": "Im-3m", "property": "Bader charges", "method": {"name": "r²SCAN, with Bader's analysis of the density", "program": "our DFT code", "known_error": "In our tests on over 100 crystals, our DFT code's and VASP's mean charges of an element differed by 0.01 e in the median, and by about 0.3 e at most, in perchlorates, where our DFT code's match a calculation with all the electrons."}, "notes": ["A Bader charge is not an oxidation state: in a salt it's usually smaller, and in an alloy it also counts how the atoms share the space.", "Our own script averages the atoms' charges, and gives any maximum of the density on a bond between two like atoms of a non-metal or metalloid to those atoms.", "The values leave out spin–orbit coupling."], "caution": "Some of these results are doubtful; see the notes after them.", "structure": {"cell": {"a": 9.49}, "sites": [["Ca", "12e", 0.3036, 0, 0], ["Pt", "24h", 0, 0.3198, 0.3198], ["Al", "8c", 0.25, 0.25, 0.25]], "relaxed_in": "r²SCAN", "starting_structure": "a calculated one from the Alexandria database"}, "values": {"mean_charges_e": null}, "ground_state": {"method": "r²SCAN", "program": "our DFT code", "energy_above_hull_meV_per_atom": 45, "magnetic_order": "ferromagnetic"}, "notes_on_the_results": {"notes": ["A run for this analysis departs from the ground state's: a moment differs by 0.31 μB. So one of the two isn't converged, or they are in different states. For that reason its figures, which follow, don't count as the crystal's values.", "Bader charges, in e, as each element's mean: Ca +1.38, Pt −1.32 and Al +1.94.", "The density has maxima away from the nuclei, whose 0.13 electrons per formula unit belong to no atom.", "The atoms' regions have mean volumes, in Å³, of: Ca 14.3, Pt 25.2 and Al 8.0.", "The remaining notes are on the crystal's structure and ground state.", "DFT often gives a metal weak moments that the real one lacks, so this one's may not be real."]}, "run_times": {"this_property": ["Our DFT code, r²SCAN single point with Bader charges (22 atoms, 6×6×6 k-mesh, spin-polarised): 57 s on 16 vCPUs (Intel Xeon)."]}}